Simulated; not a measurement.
{"formula": "Cs2EuBr4", "space_group": "I4/mmm", "property": "effective masses", "method": {"name": "r²SCAN+rVV10 without spin–orbit coupling or phonons, as the bare bands' conductivity masses, averaged over each edge's carriers at 300 K", "program": "The DFT code and BoltzTraP2 26.3.1", "known_error": "We have no test on magnets or on bands as narrow as its holes', whose masses depend strongly on the functional, and whose real carriers often hop as small polarons."}, "notes": ["A carrier's mass is the harmonic mean over directions.", "The distance to the next band is the least at one k-point, among the states within 0.1 eV of the edge.", "A density-of-states mass is that of one band with both spins which would hold as many carriers.", "Spin–orbit coupling on its heavy atoms can change the masses markedly.", "Spin–orbit coupling splits a degenerate valence top, and can make the holes' density-of-states mass lighter.", "The moments are held in their order, which a real crystal may have lost at 300 K. Another order, even of nearly the same energy, can halve or double a heavy mass.", "Values are capped at 50 mₑ. A heavier mass is only rough, and the interpolation's noise can make it far too light.", "r²SCAN+rVV10 puts europium's filled 4f states too high, so the holes here may be theirs where a real crystal's aren't.", "The remaining notes are on the crystal's structure and ground state.", "r²SCAN can make the volume of a compound of divalent Eu 5% too small.", "r²SCAN puts europium's filled 4f states too high, so the real gap may be much wider than r²SCAN's.", "r²SCAN+rVV10 can choose the wrong magnetic order, or give one to a crystal that really has none."], "caution": "Some of these results are doubtful; see the notes after them.", "structure": {"cell": {"a": 5.814, "c": 18.002}, "sites": [["Cs", "4e", 0, 0, 0.3604], ["Eu", "2a", 0, 0, 0], ["Br", "4c", 0, 0.5, 0], ["Br", "4e", 0, 0, 0.1652]], "relaxed_in": "r²SCAN+rVV10", "starting_structure": "a calculated one, made by putting other elements into a structure from the Materials Project or the Crystallography Open Database and relaxing it with the learned potential PET-OMat"}, "values": {"electron_mass_mₑ": 0.54, "electron_masses_by_direction_mₑ": {"in the ab plane": 0.38, "along c": 3.2}, "electron_density_of_states_mass_mₑ": 0.91, "effective_density_of_conduction_states_at_300_K_per_cm3": 2.2e+19, "conduction_bottom_at": "Γ", "distance_to_the_next_conduction_band_of_its_spin_eV": 0.0, "distance_to_the_conduction_bottom_of_the_other_spin_eV": 0.06, "hole_mass_mₑ": 24, "hole_masses_by_direction_mₑ": {"in the ab plane": 16, "along c": "over 50"}, "hole_density_of_states_mass_mₑ": 18, "effective_density_of_valence_states_at_300_K_per_cm3": 1.9e+21, "valence_top_at": "Γ", "distance_to_the_next_valence_band_of_its_spin_eV": 0.0, "distance_to_the_valence_top_of_the_other_spin_eV": "over 3"}, "ground_state": {"method": "r²SCAN+rVV10", "program": "dft", "energy_above_hull_meV_per_atom": 41, "magnetic_order": "ferromagnetic", "kind_of_order_is_decided_in_this_method": false}, "notes_on_the_results": {"notes": ["Two bands of one spin meet at the conduction bottom, to within 5 meV.", "Holes, whose edge lies at Γ: 16.1 mₑ in the ab plane and 1400 along c, with a harmonic mean of 24.1. Their density-of-states mass, that of one band with both spins which would hold as many carriers as all their valleys do, is 17.6 mₑ. Three bands of one spin meet at the edge, to within 5 meV. The other spin's edge lies about 3.76 eV lower.", "The gap of these bands, 1.05 eV, is well under HSE06's, 2.98, so their edges may be other states than the real ones, or have other shapes.", "The remaining notes are on the crystal's structure and ground state.", "The magnetic order is undecided, since the lowest states are too close to rank with confidence."]}, "run_times": {"this_property": ["r²SCAN+rVV10 single point with band energies, 6 runs (7 atoms, 147 k-points, spin-polarised): from 10 s (bands at 93 k-points) to 54 s (bands at 320 k-points) on 16 vCPUs (Intel Xeon), summing to 2.8 min.", "BoltzTraP2, band interpolation and Boltzmann transport (7 atoms, 10 bands, 265 irreducible k-points): 13 s on 4 vCPUs (AMD EPYC).", "Together these used 45 vCPU-minutes."]}}